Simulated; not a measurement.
{"formula": "Mg2SiO4", "space_group": "Cmc2_1", "property": "Seebeck coefficient against doping and temperature", "of": {"carriers": "electrons"}, "method": {"name": "Boltzmann equation at a constant relaxation time, on HSE06's bands with spin–orbit coupling, as our own script fitted them to its levels and r²SCAN's", "program": "The DFT code and BoltzTraP2 26.3.1", "known_error": "In our only tests with gaps over 1 eV in r²SCAN, on three oxides and TiCoSb, whose gaps reach 2.2 eV, it fell short of all 14 measured coefficients, typically by a third. Our checks add no k-points between the lines that a note describes, so a value can occasionally be off by several times what they show, above all where many bands cross near an edge, as in a supercell."}, "notes": ["Each mass is that of one parabolic band with as many electrons and the same conductivity or Seebeck coefficient.", "The values without an axis are for grains of all orientations side by side.", "While one sign of carrier conducts, the coefficient depends on how the relaxation time changes with energy, and not on its length. The second set of values has scattering in proportion to the density of states, which in doped crystals missed measurements by more, nearly always falling short, and sometimes had the wrong sign.", "The highest power factor is sought among the dopings of 10¹⁷ to 10²¹ per cm³ that give the coefficient the carriers' own sign, and leave the Fermi level within 0.5 eV of the gap.", "Doping only moves the Fermi level in the static crystal's bands, which is crude at 10²¹ per cm³. Phonon drag and polarons are left out, and whether the crystal can be so doped or so heated isn't calculated.", "The remaining notes are on the crystal's structure and ground state.", "The gap in r²SCAN is typically 20 to 30% too narrow, by our tests."], "structure": {"cell": {"a": 2.765, "b": 9.376, "c": 9.366}, "sites": [["Mg", "4a", 0, 0.1091, 0], ["Mg", "4a", 0, 0.3613, 0.169], ["Si", "4a", 0, 0.373, 0.8143], ["O", "4a", 0, 0.0061, 0.253], ["O", "4a", 0, 0.2477, 0.361], ["O", "4a", 0, 0.2946, 0.642], ["O", "4a", 0, 0.4548, 0.9776]], "relaxed_in": "r²SCAN", "starting_structure": "a calculated one from the Materials Project"}, "values": {"net_doping_per_cm3": [1e+18, 1e+19, 1e+20, 1e+21], "seebeck_coefficient_microvolt_per_K": {"300 K": [-369, -182, -54, null], "600 K": [-459, -265, -101, null], "900 K": [-513, -317, -139, null]}, "seebeck_coefficient_with_scattering_by_density_of_states_microvolt_per_K": {"300 K": [-323, -142, -34, null], "600 K": [-412, -220, -68, null], "900 K": [-464, -269, -99, null]}, "seebeck_coefficient_by_axis_microvolt_per_K": {"a": {"300 K": [null, -182, -54, null], "600 K": [-460, -266, -102, null], "900 K": [-514, -318, -140, null]}, "b": {"300 K": [-368, -182, -53, null], "600 K": [-459, -265, -100, null], "900 K": [-512, -316, -138, null]}, "c": {"300 K": [-368, null, -53, null], "600 K": [-459, -265, -100, null], "900 K": [-512, -316, -138, null]}}, "conductivity_over_relaxation_time_1e18_per_ohm_m_s": {"300 K": [0.073, 0.73, 6.9, null], "600 K": [0.071, 0.71, 6.8, null], "900 K": [0.07, 0.7, 6.7, null]}, "conductivity_over_relaxation_time_by_axis_1e18_per_ohm_m_s": {"a": {"300 K": [null, 0.83, 8.0, null], "600 K": [0.082, 0.82, 7.9, null], "900 K": [0.08, 0.8, 7.8, null]}, "b": {"300 K": [0.069, 0.69, 6.5, null], "600 K": [0.067, 0.67, 6.4, null], "900 K": [0.066, 0.65, 6.3, null]}, "c": {"300 K": [0.067, null, 6.3, null], "600 K": [0.065, 0.65, 6.2, null], "900 K": [0.063, 0.63, 6.1, null]}}, "fermi_level_above_the_conduction_band_bottom_eV": {"300 K": [-0.04, 0.03, 0.2, null], "600 K": [-0.15, -0.02, 0.19, null], "900 K": [-0.27, -0.08, 0.17, null]}, "conductivity_mass_in_electron_masses": {"300 K": [0.38, 0.39, 0.41, null], "600 K": [0.39, 0.4, 0.41, null], "900 K": [0.4, 0.41, 0.42, null]}, "seebeck_mass_in_electron_masses": {"300 K": [0.38, 0.38, 0.39, null], "600 K": [0.38, 0.38, 0.39, null], "900 K": [0.39, 0.39, 0.39, null]}, "highest_power_factor_over_relaxation_time_1e10_W_per_m_K2_s": {"300 K": 2.6, "600 K": 7.2, "900 K": 13}, "doping_at_that_power_factor_per_cm3": {"300 K": 2e+19, "600 K": 6e+19, "900 K": 1e+20}, "seebeck_coefficient_at_that_power_factor_microvolt_per_K": {"300 K": -134, "600 K": -133, "900 K": -134}, "gap_of_these_bands_eV": 6.75}, "ground_state": {"method": "r²SCAN", "program": "dft", "energy_above_hull_meV_per_atom": 208, "magnetic_order": "none"}, "notes_on_the_results": {"notes": ["The bands are r²SCAN's, corrected by a fit to HSE06's own levels at 47 k-points. Near the edges the fit misses a point that is left out of it by about 2 meV, on average.", "The bands have a gap of 6.75 eV, against a gap of 5.75 eV in r²SCAN with spin–orbit coupling.", "Within 0.3 eV of their bottom, the conduction bands have minima at Γ (one valley).", "The sums count the calculated bands' states within 1.2 eV of the band edges, with BoltzTraP2's limit on the Fermi function's argument (fd._FD_XMAX) set to 60. For the second set, our script finds the mean squared velocity at each energy in bins of 0.005 meV, on up to eight randomly shifted k-meshes.", "BoltzTraP2 interpolated the bands from 549 k-points that symmetry leaves distinct, and misses further points near the edges by about 1 meV. The crystal's lattice planes lie up to 9.4 Å apart, so each k-point near a band edge was put on a line of 12 across the zone, at right angles to those planes. As a check, the sums were repeated with lines of half as many, and with a Fourier series that is smoother from one line to the next, each time with other random shifts. That changes the given tables of Seebeck coefficients and conductivities by 5% or less, with a coefficient's size taken as at least 86 μV/K and at most 500. Any that it changes by over 5%, or doesn't give, is null, as is an axis's coefficient wherever its conductivity is. So is any mass or power factor that rests on one, or itself changes by over 10%, or whose best doping isn't settled.", "A Seebeck coefficient is also null where the Fermi level would lie over 0.5 eV beyond the gap, which wasn't calculated.", "The remaining notes are on the crystal's structure and ground state.", "The crystal lies 208 meV per atom above another structure of this formula, a measured one (COD 9014297) in space group Pnma."]}, "run_times": {"this_property": ["r²SCAN+SOC single point with band energies, 5 runs (14 atoms, 80 k-points): from 9 s (bands at 19 k-points) to 17 s (bands at 87 k-points) on 16 vCPUs (AMD EPYC), summing to 62 s.", "Gaussian-process model of a hybrid's correction to the bands, 3 runs: 2 to 3 s each on 4 vCPUs (AMD EPYC), summing to 7 s.", "HSE06+SOC single point with band energies, 2 runs (14 atoms, 48 k-points, light settings): 71 s (bands at 12 k-points) and 87 s (bands at 18 k-points) on 16 vCPUs (AMD EPYC).", "r²SCAN+SOC single point with band energies, 3 runs (14 atoms, 80 k-points): from 15 s (bands at 119 k-points) to 44 s (bands at 118 k-points) on 16 vCPUs (Intel Xeon), summing to 75 s.", "BoltzTraP2, band interpolation and Boltzmann transport, 3 runs (14 atoms, 22 bands): from 66 s to 73 s (both of those: 549 irreducible k-points) on 4 vCPUs (AMD EPYC), summing to 3.5 min.", "BoltzTraP2, band interpolation and search for valleys (14 atoms, 22 bands, 199 irreducible k-points): 7 s on 4 vCPUs (AMD EPYC).", "Together these used 93 vCPU-minutes."]}}